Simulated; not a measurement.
{"formula": "KNaCdO2", "space_group": "C2/c", "property": "electric field gradients and quadrupole couplings", "method": {"name": "r²SCAN", "program": "dft", "known_error": "In our tests on 74 crystals, 83 quadrupole couplings of various elements lay typically 10% from the measured ones, and within 25% four times in five, though small ones can be far off."}, "notes": ["The gradients are for atoms at rest. Vzz is the tensor's principal value of largest size. A coupling is the size of eQVzz/h, for the isotope's tabulated quadrupole moment Q (Stone, IAEA, INDC(NDS)-0833, 2021).", "The remaining notes are on the crystal's structure and ground state.", "The gap of an oxide of Zn, Cd, In or tetravalent Sn in r²SCAN is often half the real one."], "caution": "Some of these results are doubtful; see the notes after them.", "values": {"sites": {"K": {"Vzz_1e21_V_per_m2": -2.5, "asymmetry": 0.84, "isotope": "39K", "quadrupole_coupling_size_MHz": 3.64, "highest_NQR_line_MHz": 2.03}, "Na": {"Vzz_1e21_V_per_m2": -1.74, "asymmetry": 0.36, "Vzz_axis": "at 24° to its shortest bond (to O)", "isotope": "23Na", "quadrupole_coupling_size_MHz": 4.38, "highest_NQR_line_MHz": 2.23}, "Cd": {"Vzz_1e21_V_per_m2": -9.06, "asymmetry": 0.79}, "O": {"Vzz_1e21_V_per_m2": -4.18, "asymmetry": 0.09, "isotope": "17O", "quadrupole_coupling_size_MHz": 2.59, "highest_NQR_line_MHz": 0.775}}}, "structure": {"cell": {"a": 7.62, "b": 9.839, "c": 5.897, "beta": 129.12}, "sites": [["K", "4e", 0, 0.0997, 0.25], ["Na", "4e", 0, 0.4667, 0.25], ["Cd", "4e", 0, 0.7547, 0.25], ["O", "8f", 0.2159, 0.3762, 0.1493]], "relaxed_in": "r²SCAN", "starting_structure": "a calculated one, made by putting other elements into a structure from the Materials Project or the Crystallography Open Database and relaxing it with the learned potential PET-OMat"}, "ground_state": {"method": "r²SCAN", "program": "dft", "energy_above_hull_meV_per_atom": 1, "magnetic_order": "none"}, "notes_on_the_results": {"notes": ["Where the asymmetry is near 1, Vzz's sign and axis say little."]}, "run_times": {"this_property": ["r²SCAN single point with electric field gradients (10 atoms, 224 k-points): 22 s on 4 vCPUs (Intel Xeon)."]}}